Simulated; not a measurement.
{"formula": "YBeF5", "space_group": "C2/c", "property": "band gap", "method": {"name": "HSE06, without phonons or spin–orbit coupling, but for the values that name the coupling", "program": "dft"}, "notes": ["Coordinates of k are in the reciprocal axes of the conventional cell."], "values": {"band_gap_eV": 9.84, "gap_type": "indirect", "valence_top_at": "zone-boundary point k = (0.5, 0.5, −0.5)", "conduction_bottom_at": "Γ", "least_direct_gap_eV": 9.88, "least_direct_gap_at": "Γ", "band_gap_with_spin_orbit_eV": 9.84}, "structure": {"cell": {"a": 8.119, "b": 7.472, "c": 8.012, "beta": 118.07}, "sites": [["Y", "4c", 0.25, 0.25, 0], ["Be", "4e", 0, 0.1434, 0.25], ["F", "4e", 0, 0.665, 0.25], ["F", "8f", 0.0993, 0.2579, 0.1643], ["F", "8f", 0.146, 0.0204, 0.4074]], "relaxed_in": "r²SCAN", "starting_structure": "a calculated one from the Alexandria database"}, "ground_state": {"method": "r²SCAN", "program": "dft", "energy_above_hull_meV_per_atom": 71, "band_gap_eV": 8.45, "magnetic_order": "none"}, "notes_on_the_results": {"notes": ["Spin–orbit coupling doesn't change the gap in r²SCAN on this structure, and so is taken not to change HSE06's."], "on_the_method": {"known_error": "In our tests on 19 halides to which it gave over 6 eV, HSE06 was 2 eV narrower than the measured gap on average."}}, "run_times": {"this_property": ["HSE06 single point with band energies (14 atoms, 30 k-points, bands at 5 k-points): 19 s on 16 vCPUs (Intel Xeon).", "r²SCAN+SOC single point with band energies (14 atoms, 45 k-points, with a search for the band edges over many further k-points): 15 s on 16 vCPUs (Intel Xeon).", "Together these used 9.1 vCPU-minutes.", "Of these, the runs added for a study of the band edges with spin–orbit coupling (methods run: r²SCAN+SOC) used 4.0 vCPU-minutes.", "A calculation may also rest on runs that weren't added for it."]}}